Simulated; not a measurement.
{"material": "amorphous Sn₆₆Hf₁₈In₁₆ oxide", "nominal_atomic_percent": {"Hf": 6.16, "In": 5.48, "O": 65.75, "Sn": 22.6}, "how_its_cells_were_made": "The learned potential PET-MAD-S 1.6 cooled 6 melts of about 101 atoms (starting temperature 3400 to 3800 K) at 76 to 250 K/ps, with its pressure corrected to DFT's, to 45% of their starting temperature, and then to 300 K in a few ps. VASP, in r²SCAN+rVV10 without spin, then relaxed each glass's atoms and volume at 0 K. Springs kept the hot anions from pairing. So fast a quench leaves more disorder than a real glass has, and the composition may really crystallise or unmix.", "cell": "Number 2 of 6. One cell's values scatter about the glass's.", "atoms_in_the_cell": {"Hf": 6, "In": 6, "O": 67, "Sn": 23}, "structure": {"method": "A learned potential's quench, last relaxed in r²SCAN+rVV10 by our DFT code.", "cubic_cell_side_angstrom": 10.917, "positions_angstrom": {"Hf": [[0.07, 3.91, 7.17], [8.41, 0.07, 2.98], [8.51, 6.15, 7.94], [0.9, 0.81, 8.24], [3.36, 1.81, 6.11], [8.89, 8.07, 4.59]], "In": [[3.55, 10.18, 9.85], [6.81, 5.69, 3.01], [5.86, 1.46, 1.31], [9.21, 3.52, 2.6], [9.72, 9.33, 9.58], [10.53, 1.31, 5.39]], "O": [[5.29, 0.09, 8.89], [9.96, 7.54, 8.56], [10.07, 0.44, 1.56], [9.86, 9.67, 3.46], [9.54, 6.76, 3.01], [7.8, 10.37, 0.97], [2.77, 8.96, 4.25], [1.74, 9.32, 10.8], [2.95, 2.02, 4.05], [1.4, 2.36, 0.98], [7.09, 4.9, 6.81], [0.16, 7.94, 4.84], [9.93, 0.93, 7.38], [1.3, 2.21, 6.58], [6.69, 7.34, 7.73], [5.31, 5.75, 1.41], [2.72, 0.25, 7.4], [9.34, 6.81, 6.23], [4.19, 10.89, 5.42], [4.72, 10.61, 0.68], [5.46, 2.57, 5.31], [4.02, 8.88, 8.19], [9.73, 4.71, 8.42], [6.5, 10.02, 6.43], [10.17, 8.25, 0.43], [4.24, 2.77, 7.92], [7.25, 7.53, 1.38], [10.67, 2.09, 3.52], [4.23, 5.93, 7.18], [6.14, 0.12, 2.95], [1.83, 5.02, 7.87], [7.17, 1.89, 7.43], [5.36, 3.24, 2.28], [3.17, 3.95, 5.65], [2.99, 4.17, 2.45], [1.76, 10.86, 2.4], [9.79, 3.19, 0.42], [1.16, 7.78, 2.49], [4.71, 2.48, 10.67], [9.26, 9.39, 6.18], [0.48, 9.7, 8.22], [8.04, 6.37, 10.02], [5.16, 5.04, 9.81], [5.08, 8.5, 2.82], [7.49, 9.36, 3.91], [5.72, 8.41, 10.27], [8.33, 1.0, 4.97], [7.97, 1.89, 2.02], [8.13, 5.01, 1.51], [0.15, 5.79, 0.22], [0.62, 2.83, 8.94], [2.1, 0.75, 9.94], [7.92, 9.99, 8.71], [0.59, 5.23, 5.6], [2.49, 6.2, 4.1], [7.19, 1.88, 10.38], [4.79, 8.18, 5.6], [0.27, 4.5, 2.74], [0.95, 10.56, 5.45], [10.36, 0.42, 9.99], [2.63, 4.45, 10.41], [3.12, 7.02, 0.96], [7.74, 4.02, 4.01], [5.1, 5.51, 4.31], [9.51, 3.22, 6.01], [1.93, 7.74, 6.77], [7.19, 6.95, 4.64]], "Sn": [[7.46, 3.12, 5.76], [3.62, 4.57, 8.6], [8.93, 1.38, 0.21], [0.97, 0.29, 0.64], [4.37, 3.66, 4.0], [6.05, 9.18, 8.27], [0.42, 6.19, 3.79], [3.33, 7.56, 2.9], [2.49, 5.83, 6.1], [1.5, 2.82, 2.91], [8.19, 0.07, 6.9], [0.63, 3.82, 10.64], [9.12, 6.61, 0.91], [10.85, 8.28, 6.89], [6.19, 6.52, 10.71], [3.13, 9.37, 6.36], [6.14, 9.32, 1.26], [1.22, 7.53, 0.49], [0.93, 9.62, 3.71], [5.81, 1.96, 8.97], [5.61, 9.78, 4.52], [4.2, 4.16, 0.8], [5.86, 6.43, 6.05]]}}, "density": {"method": "The volume that VASP's r²SCAN+rVV10 gave after the learned potential's quench.", "known_error": "It was 4% from the measured density (root mean square) in 45 oxide glasses and dense films.", "g_per_cm3": 7.1}, "thermal_conductivity": {"method": "Calculated by the harmonic theory of Allen and Feldman, in r²SCAN+rVV10 without spin, by our plane-wave PAW DFT code. That relaxed the cell's atoms again at its volume, to 0.003 eV/Å, and found its force constants by perturbation theory, at 500 eV and Γ. They were interpolated to 4×4×4 wavevectors, with the long-ranged forces of the Born charges. A mode's diffusivity sums its couplings to the others by the heat flux, and we gave that sum's delta function a Gaussian's standard deviation of 1.1 meV, which is four spacings of the lower half of the modes. The modes have Bose–Einstein statistics, and the structure is frozen at every temperature. Anharmonicity, the long free paths of sound waves, any electrons' heat and a film's interfaces are left out.", "known_error": "It usually reads low, and it failed its check on films. For about 55 bulk oxide glasses at room temperature, it gave a median 0.8 of the measured value, and 0.65 to 1.1 for eight in ten. About a quarter of those were measured as diffusivities, which we multiplied by our own heat capacities. For 19 oxide and nitride films the median was 0.8 too, but that range was 0.5 to 1.6, and it predicted the changes between one laboratory's films no better than assuming none. In–Zn and In–Ga–Zn oxides read 0.45 to 0.75, and no oxide of Hf or Zr could be checked. Other temperatures are nearly unchecked, and the cold values can be much lower still, as Si₃N₄'s was at 100 K.", "at_300_k_w_per_m_k": 0.796, "along_x_y_and_z_at_300_k_w_per_m_k": [0.833, 0.738, 0.817], "by_temperature_w_per_m_k": {"100 K": 0.415, "150 K": 0.561, "200 K": 0.666, "250 K": 0.742, "300 K": 0.796, "400 K": 0.862, "500 K": 0.899, "600 K": 0.921}}, "dielectric_response": {"method": "Perturbation theory in r²SCAN+rVV10 by our DFT code, on a shifted 2×2×2 mesh, with the ions' part from the harmonic modes at Γ. One soft mode can dominate that part in a cell.", "known_error": "These weren't themselves checked against measurements. In 356 oxide cells both constants were a median 2% above those of a method in VASP, whose static constant erred by about 25% against measured oxides. That one was 1.6 to 1.8 times too high for five of nine films with much La or Zr, and only 0.4 to 0.6 of the four highest measured constants, those of Nb₂O₅, SrTa₂O₆, LaLuO₃ and a bismuth borate.", "electronic_dielectric_constant": 4.31, "static_dielectric_constant": 14.1, "mean_born_charges_e": {"Hf": 4.99, "In": 3.37, "O": -2.16, "Sn": 4.11}}, "notes_on_the_results": {"remarks": ["1 of the 6 melts showed Bragg peaks at first, and ended amorphous only when cooled again, faster."]}, "run_times": ["r²SCAN+rVV10 relaxation, perturbation theory with a field and Allen–Feldman sums in our DFT code (102 atoms): 847 s on 16 vCPUs (Intel Xeon)."]}